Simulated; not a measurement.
{"film": "amorphous In–Ga–Zn oxide (In:Ga:Zn = 2:3:1)", "defect": "one added H", "method": "Plane-wave PAW DFT in VASP 6.6.1, with the potentials In_d, Ga_d_GW, Zn, O and H, at 450 eV, in a periodic amorphous cell of about 72 metal atoms, made self-consistent at the one k-point (¼, ¼, ¼). Each run begins with a rough one in PBEsol, which in a charged cell gives a BRMIX warning, as it starts from neutral atoms. Every run is a single point at a structure that r²SCAN relaxed in our DFT code, in a cell that a learned potential had quenched. A defect's structure is a minimum from a search about one site. It needn't be the lowest there, nor its charge the stable one. The cell has one defect for about 100 O, and a uniform background cancels any charge. Its O are matched to the perfect film's by the least movement, which also names any vacant site, and a distance from the defect is from the nearest of that site and its H. r²SCAN and LAK are meta-GGAs, and HSE06 is a screened hybrid. A shift is a core electron's binding energy, as XPS sees it, less its element's mean in the perfect cell. An initial-state shift has no hole, and is that of the depth of r²SCAN's 1s level, for the metals too. A shift with the hole comes from the cost in total energy of taking an electron from one atom's O 1s, In 3d, Ga 2p or Zn 2p shell and out of the cell, while the valence electrons relax, without spin, and the atoms and the other core electrons are held. That cost less the 1s level's depth is set against its mean over eight O, or two atoms of that metal, drawn at random from the perfect cell, and the difference is added to the initial-state shift. A defect's cell is aligned with the perfect one on the levels of the half of the atoms that lie furthest from the defect. The atoms described are any hydroxyl's O, the nearest metal to any H on metal and, where electrons are trapped, the nearby metal or pair of metals whose spheres gain most s electrons in r²SCAN. Beside an H, those must also match the metals that hold the electrons in our DFT code. If that leaves no O or no metal, the most changed one is added, which is that within 4 Å whose 1s level the defect moves most, up or down. In, Ga and Zn count as bonded to O within 2.65, 2.35 and 2.5 Å, and to H within 2.45, 2.2 and 2.25, and H to O within 1.3.", "film's_making": "The film is modelled by 8 cubic, periodic and stoichiometric cells of 174 atoms, with no surface and no hydrogen of their own. A learned potential cooled each from a melt, at 10 K/ps from 1,900 to 700 K, at no pressure. r²SCAN relaxed the cells to zero pressure, though a cube keeps a shear stress of about 1 GPa, and aged them: it put a vacancy (neutral, and +2) or a proton at each O, or a hydride beside each metal atom, relaxed, undid that and relaxed again, and kept any form that was over 0.04 eV lower with no O–O or metal–metal bond. A wider search can still find lower ones. A sputtered or ALD film isn't made so, and its structure may differ.", "known_errors": "An initial-state shift can have the wrong sign beside a defect: in our first 450 or so defects, r²SCAN's hole added 0.4 to 1.0 eV at a hydroxyl, and took 0.3 to 1.0 eV from a metal with trapped electrons, 0.2 ± 0.1 from a hydride's metal and 0.1 ± 0.2 from an O beside a vacancy. Beside a charged defect that was alone, with no free carriers, the shifts would be roughly 0.2 eV higher for each positive charge and lower for each negative one, which can be 100% of them, and that isn't added. The few drawn atoms leave the zero of the shifts with a hole unsure by about 0.04 eV, or 8% of a shift of 0.5 eV. In five defects' cells, a cutoff of 600 eV or four k-points moved r²SCAN's shifts by at most 0.01 eV, or 2% of their mean size. Between gases, such shifts were within about 5% of those of PySCF with all electrons, though each metal had only two or three gases. No larger cell was tried, and no second code has repeated a film.", "lab_check": "Against hydroxyls' measured O 1s shifts in eight crystalline hydroxides and oxyhydroxides, r²SCAN's were 14% (0.16 eV) off on average, mostly too small, which passes our bar of 25%. LAK's and HSE06's were 12% off. In amorphous InGaZnO₄, ZnGa₂O₄ and ZnAl₂O₄, seven separations of O 1s from a metal's line, less the same in that metal's own oxide, were 92% (0.23 eV) off in r²SCAN, which misses that bar, though the sources themselves scatter by 0.1 to 0.3 eV. The shifts of metal–metal bonds in GaSe and InSe had the right sign and were 33% too small, but are too few for a test. No shift at a vacancy or a hydride was checked.", "series": "XPS shifts: added H atoms in amorphous In–Ga–Zn oxide (In:Ga:Zn = 2:3:1)", "cell": {"name": "cell 4, site 163", "atoms_with_no_defect": "In24 Ga36 Zn12 O102", "side_Å": 13.04, "film's_density_g/cm³": 5.81}, "charge": "+1", "hydrogen_is": "a hydroxyl", "atoms_within_4_Å_of_the_defect_or_described_below,_by_their_numbers_in_this_cell,_xyz_in_Å": "H 174: 0.00 0.00 0.00; O 108: 0.54 0.50 -0.70; O 79: -0.86 -0.95 0.83; Ga 52: 0.25 -0.61 -2.19; Ga 27: -1.20 0.32 2.16; Ga 54: 1.90 1.62 0.14; O 125: -1.62 1.84 1.19; O 149: 0.95 1.92 1.73; Ga 28: -0.17 -2.54 1.32; O 117: -1.55 -0.49 -2.43; Zn 68: 2.53 -1.46 -0.51; O 128: 2.96 0.13 0.52; O 111: 1.21 -2.11 -1.81; O 163: 1.70 -2.34 1.23; Ga 24: -2.62 -1.65 -1.17; Ga 31: -2.97 1.54 -0.05; O 138: -3.35 -0.24 -0.07; O 127: 0.04 -0.10 3.51; O 126: 2.01 2.52 -1.66; O 123: 1.40 0.19 -3.40; Ga 53: -0.39 3.30 1.70; O 151: -2.57 2.21 -1.70; Ga 41: -2.02 1.19 -3.13", "about_this_form": ["The film doesn't go back once this defect is undone, so its changes include a lasting rearrangement."], "atoms": [{"line": "O 1s of atom 108", "is": "a hydroxyl's O", "neighbours_(and_how_many_O_each_metal_has)": "Ga at 1.88 Å (4 O), Ga at 1.95 Å (5 O); H at 1.011 Å", "from_the_defect_Å": 1.01, "in_the_perfect_film": "Ga at 1.80 Å (4 O), Ga at 1.86 Å (5 O)", "moved_from_there_Å": 0.88, "initial-state_shift_in_r²SCAN_eV": 0.46, "of_which_the_change_from_the_perfect_film_eV": 0.82, "shift_with_the_hole_eV": {"r²SCAN": 1.14, "LAK": 1.27, "HSE06": 1.14}}, {"line": "Ga 2p of atom 52", "is": "the most changed metal within 4 Å", "neighbours": "O at 1.82, 1.82, 1.85 and 1.88 Å; nearest metal Zn at 2.95 Å", "from_the_defect_Å": 2.29, "in_the_perfect_film": "O at 1.85, 1.86, 1.87, 1.97 and 2.32 Å; nearest metal Zn at 2.89 Å", "moved_from_there_Å": 0.51, "initial-state_shift_in_r²SCAN_eV": 0.46, "of_which_the_change_from_the_perfect_film_eV": 0.35, "shift_with_the_hole_eV": {"r²SCAN": 0.57, "LAK": 0.57, "HSE06": 0.56}}], "other_atoms_within_4_Å": {"columns": "the atom (and its neighbours), its distance from the defect in Å, its initial-state shift in r²SCAN, and the change in that from the perfect film, in eV", "rows": ["O 79 (Ga2, was Ga3) 1.53 -0.05 -0.26", "Ga 27 (4 O, was 5 O) 2.49 0.13 -0.03", "Ga 54 (5 O, was 4 O) 2.50 0.51 0.14", "O 125 (Ga3) 2.72 0.21 0.19", "O 149 (InGa2, was InGa3) 2.76 0.24 -0.40", "Ga 28 (4 O) 2.86 0.23 -0.01", "O 117 (Ga3) 2.92 0.60 0.37", "Zn 68 (5 O) 2.96 0.49 -0.02", "O 128 (GaZn2, was InGaZn2) 3.01 0.27 -0.43", "O 111 (Ga2Zn) 3.03 0.36 0.26", "O 163 (In2GaZn) 3.14 0.48 0.35", "Ga 24 (5 O) 3.31 0.03 0.11", "Ga 31 (4 O) 3.34 -0.03 0.06", "O 138 (Ga3) 3.36 -0.19 0.01", "O 127 (InGa2) 3.51 0.56 0.36", "O 126 (Ga3, was InGa2) 3.62 0.63 0.92", "O 123 (Ga3) 3.69 0.63 0.70", "Ga 53 (5 O) 3.73 0.11 -0.05", "O 151 (InGa2) 3.79 -0.08 0.08", "Ga 41 (4 O) 3.91 0.19 0.10"]}, "initial-state_shifts_in_r²SCAN_of_the_cell's_101_O_other_than_a_hydroxyl's": {"mean_change_from_the_perfect_film_of_the_12_within_4_Å_eV": 0.18, "greatest_eV": {"here": 1.01, "at_the_same_sites_in_the_perfect_film": 1.05}, "number_over_+0.8_eV": {"here": 3, "at_the_same_sites_in_the_perfect_film": 1}}, "rough_addition_to_the_shifts_beside_the_defect_if_it_were_alone,_with_no_background_or_free_carriers,_as_a_point_charge_in_the_film's_calculated_static_permittivity_eV": 0.2, "mean_seconds_for_one_hole_on_16_vCPUs,_with_the_last_two_starting_from_r²SCAN's_orbitals": {"the start in PBEsol": 327, "r²SCAN": 458, "LAK": 634, "HSE06": 3696}, "run_times": ["r²SCAN ground state, with core levels and field gradients, in VASP, 2 runs (174 to 175 atoms): 665 to 789 s each on 16 vCPUs (Intel Xeon).", "single points with a core hole in r²SCAN, then LAK, then HSE06, in VASP, 2 runs (175 atoms): 3,920 to 6,316 s each on 16 vCPUs (AMD EPYC).", "LAK ground state, with core levels and field gradients, in VASP (175 atoms): 630 s on 16 vCPUs (AMD EPYC).", "HSE06 ground state, with core levels and field gradients, in VASP (175 atoms): 3,703 s on 16 vCPUs (AMD EPYC)."]}